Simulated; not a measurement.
{"subject": "a clean grain boundary", "material": "Rh (fcc)", "boundary": "Σ61 (650)[001] symmetric tilt boundary", "method": "Plane-wave PAW DFT in our DFT code, at 0 K, without vibrations or spin–orbit coupling. The cell is a periodic bicrystal of 194 atoms, with two equivalent boundaries about 12 Å apart. r²SCAN relaxed its atoms (to 0.01 eV/Å, from a shaken start in place of the program's test for saddles) and its third vector, with the other two held at r²SCAN's bulk lattice. The boundary's energy is the bicrystal's excess over the perfect crystal, on the same k-points in the plane. The work of separation is the energy to part one boundary into two faces in the same repeat, so it has no plastic work and no larger reconstruction. The faces are as the cut leaves them, and may keep part of the boundary. r²SCAN relaxed the faces on a coarser mesh, and their energy is on the bicrystal's. The values in PBEsol and RPBE are single points on r²SCAN's structures, scaled evenly to each method's own bulk volume. The bicrystal's mesh has 30 k-points, a Gaussian smearing of 0.15 eV is extrapolated to none, and the smooth cutoff's middle is 450 eV in r²SCAN, 450 eV in PBEsol and 450 eV in RPBE. The search for lower electronic states was on for these energies.", "search": "Potentials only proposed the structures. 4,787 trials, many with annealing, varied the grains' slide and the boundary's number of atoms, in repeats of up to 2 coincidence cells. Most ran on the learned potential NEP89, and the learned potential PET-MAD ranked the best. The first two searches, which were independent, ended on the same energy. r²SCAN relaxed 5 candidates, and this is the lowest that ended soundly, or the simplest within 0.003 J/m² plus 0.7% of it. The cut is the weakest that the potential found among 140 flat and wavy ones, with the two weakest compared in r²SCAN.", "lab_check": "This sort missed its lab check, of clean boundaries in metals. The median of three of our higher-energy boundaries stood for a polycrystal. The energies were measured hot, and ours are at 0 K. Works of separation are unchecked.", "our_tests": "These are of samples from all our crystals. Of 62 boundaries searched again, about three times as long and from other seeds, 4 fell by 3 to 5% in energy and no other by over 1%. In 30, grains 1.7 times as thick changed the energy by 1.3% on average (at most 6.5%), and the excess volume by 0.03 Å (10% of its mean). Relaxing 13 again, with no symmetry and the program's own tolerances and test for saddles, left 12 within 0.5%, while one grain of the other transformed. On six, VASP's r²SCAN was within 3% of our DFT code's in the work of separation, and in the energy within 4%, or 0.003 J/m² for a twin of 0.02.", "doubts": ["Some of these results are doubtful; see the notes after them."], "geometry": {"relation": "The upper grain is the lower one turned by 180° about the boundary's normal.", "disorientation_deg": 10.4, "lower_grain's_directions": {"x": "[001]", "y": "[5-60]"}, "r²SCAN_lattice_constants_A": [3.801, 3.801, 3.801], "in_series": ["symmetric tilt about [001], at 79.6° (the tilt angle, which is 0° on (100))"]}, "boundary_energy_J_m2": {"r²SCAN": 1.099, "PBEsol": 1.184, "RPBE": 0.978}, "work_of_separation_J_m2": {"r²SCAN": 4.36, "PBEsol": 4.82, "RPBE": 3.52}, "agreement": "The methods agree on the sign of the boundary's energy, and span 19% of r²SCAN's value. The methods agree on the sign of the work of separation, and span 30% of r²SCAN's value.", "r²SCAN_plain_faces": {"about": "r²SCAN relaxed the perfect crystal's slab, 14 Å thick or more and in its smallest repeat, at the flat cut on this plane that the potential found weakest. Where the grains' planes differ, it's the mean of their two slabs. The work to those faces is the work of that cleaving less the boundary's energy.", "work_of_cleaving_the_perfect_crystal_J_m2": 5.36, "work_of_separation_to_those_faces_J_m2": 4.26}, "r²SCAN_form": {"about": "A bond joins atoms within 3.24 Å. An atom is disturbed if its nearest shells, of twelve or more atoms, lie, as a root mean square, over a tenth of the shortest bond from their places in either grain. A hole's radius is the distance from its middle to the nearest nucleus. Counts are for one boundary.", "excess_volume_A3_per_A2": 0.2, "repeat_in_coincidence_cells": 2, "repeat's_area_A2": 112.8, "the_boundary's_plane_is": "a mirror", "disturbed_atoms_per_nm2": 19.5, "net_bonds_missing_per_nm2": 8.0, "bonds_cut_in_separation_per_nm2": 56.7, "shortest_distances_A": {"bicrystal": {"Rh–Rh": 2.48}, "bulk": {"Rh–Rh": 2.69}}, "roomiest_hole's_radius_A": {"bicrystal": 2.19, "bulk": 1.9}}, "r²SCAN_sites": {"about": "The 12 most disturbed of the boundary's unlike sites, and then the bulk's.", "columns": ["element", "height_over_the_boundary_A", "in_each_repeat", "bonds", "shortest_bond_A", "mean_bond_A", "voronoi_volume_A3", "bader_charge_e"], "rows": [["Rh", 0.0, 1, 11, 2.49, 2.69, 14.0, -0.07], ["Rh", 0.0, 1, 11, 2.6, 2.82, 16.3, 0.01], ["Rh", 0.0, 1, 11, 2.59, 2.82, 16.3, 0.01], ["Rh", 2.13, 2, 11, 2.56, 2.69, 14.4, 0.0], ["Rh", 1.24, 2, 11, 2.48, 2.65, 13.7, -0.01], ["Rh", 1.24, 2, 11, 2.48, 2.65, 13.7, -0.01], ["Rh", 2.48, 2, 10, 2.49, 2.59, 13.4, -0.01], ["Rh", 0.0, 1, 11, 2.58, 2.65, 14.1, 0.01], ["Rh", 1.48, 2, 13, 2.74, 2.86, 16.1, -0.01], ["Rh", 1.68, 2, 11, 2.64, 2.71, 14.6, 0.0], ["Rh", 3.27, 2, 11, 2.56, 2.7, 14.5, 0.0], ["Rh", 3.28, 2, 11, 2.57, 2.7, 14.5, 0.0], ["Rh", "bulk", null, 12, 2.69, 2.69, 13.7, 0.0]]}, "r²SCAN_other_forms": [{"repeat_in_coincidence_cells": 1, "boundary_energy_J_m2": 1.128, "excess_volume_A3_per_A2": 0.16}, {"repeat_in_coincidence_cells": 2, "boundary_energy_J_m2": 1.137, "excess_volume_A3_per_A2": 0.19}], "r²SCAN_structure": {"about": "The relaxed bicrystal, in Cartesian Å. One boundary lies at z = 12.00, and the other at about 0.", "cell": [[7.601, 0.0, 0.0], [-1.9, 14.842, 0.0], [0.0, 0.0, 24.008]], "atoms": ["Rh 4.73 5.23 0.00", "Rh 4.24 7.96 0.00", "Rh -0.95 11.85 0.00", "Rh 4.76 2.42 0.00", "Rh 2.85 14.54 0.00", "Rh 0.98 5.23 0.00", "Rh 1.47 7.97 0.00", "Rh 2.85 11.84 0.00", "Rh 0.95 2.43 0.00", "Rh -0.95 14.54 0.00", "Rh -0.95 8.91 0.00", "Rh 4.78 10.48 1.24", "Rh 0.92 10.48 1.24", "Rh 0.96 13.16 1.32", "Rh 4.75 13.17 1.32", "Rh 6.66 1.03 1.34", "Rh 2.85 1.02 1.34", "Rh 6.65 3.79 1.36", "Rh 2.85 3.76 1.36", "Rh 6.65 6.59 1.48", "Rh 2.85 6.45 1.68", "Rh 2.85 9.05 2.13", "Rh -0.95 9.15 2.48", "Rh 2.85 11.72 2.58", "Rh -0.95 11.76 2.60", "Rh -0.95 14.45 2.66", "Rh 2.85 14.44 2.66", "Rh 0.95 2.32 2.69", "Rh 4.75 2.31 2.69", "Rh 4.77 5.03 2.80", "Rh 0.93 5.03 2.80", "Rh 0.97 7.64 3.27", "Rh 4.74 7.64 3.28", "Rh 4.74 10.30 3.81", "Rh 0.97 10.30 3.81", "Rh 0.96 13.00 3.96", "Rh 4.75 12.99 3.96", "Rh 6.65 0.85 4.01", "Rh 2.85 0.85 4.01", "Rh 2.85 3.56 4.09", "Rh 6.65 3.55 4.09", "Rh 6.65 6.21 4.34", "Rh 2.85 6.20 4.42", "Rh 2.85 8.86 4.88", "Rh -0.95 8.86 5.00", "Rh 2.85 11.53 5.23", "Rh -0.95 11.53 5.23", "Rh -0.95 14.23 5.32", "Rh 2.85 14.23 5.33", "Rh 0.95 2.08 5.38", "Rh 4.75 2.08 5.38", "Rh 4.76 4.76 5.54", "Rh 0.95 4.76 5.54", "Rh 0.97 7.42 6.00", "Rh 4.73 7.42 6.00", "Rh 4.75 10.08 6.46", "Rh 0.95 10.08 6.46", "Rh 4.75 12.76 6.62", "Rh 0.95 12.76 6.62", "Rh 2.85 0.62 6.68", "Rh 6.65 0.61 6.68", "Rh 6.65 3.31 6.77", "Rh 2.85 3.32 6.78", "Rh 6.65 5.98 7.00", "Rh 2.85 5.98 7.12", "Rh 2.85 8.64 7.59", "Rh -0.95 8.63 7.67", "Rh -0.95 11.29 7.91", "Rh 2.85 11.28 7.92", "Rh 2.85 13.99 7.99", "Rh -0.95 13.99 8.00", "Rh 0.96 1.85 8.05", "Rh 4.74 1.85 8.05", "Rh 4.74 4.55 8.19", "Rh 0.96 4.55 8.19", "Rh 0.96 7.20 8.72", "Rh 4.73 7.20 8.73", "Rh 0.93 9.81 9.20", "Rh 4.77 9.81 9.20", "Rh 4.75 12.52 9.32", "Rh 0.95 12.53 9.31", "Rh 2.85 0.40 9.34", "Rh 6.65 0.40 9.35", "Rh 6.65 3.08 9.40", "Rh 2.85 3.12 9.43", "Rh 6.65 5.70 9.53", "Rh 2.85 5.79 9.88", "Rh 2.85 8.39 10.33", "Rh -0.95 8.25 10.52", "Rh 2.85 11.09 10.64", "Rh -0.95 11.05 10.65", "Rh 2.85 13.82 10.67", "Rh -0.96 13.81 10.67", "Rh 0.95 1.68 10.69", "Rh 4.74 1.68 10.69", "Rh 0.92 4.37 10.77", "Rh 4.78 4.37 10.77", "Rh 6.65 2.99 12.00", "Rh 0.95 12.42 12.00", "Rh 2.85 0.30 12.00", "Rh 4.23 6.87 12.00", "Rh 0.97 9.62 12.00", "Rh 2.85 3.00 12.00", "Rh 4.75 12.41 12.00", "Rh 6.65 0.31 12.00", "Rh 1.46 6.88 12.00", "Rh 4.72 9.61 12.00", "Rh 6.65 5.93 12.00", "Rh 0.92 4.37 13.24", "Rh 4.78 4.37 13.24", "Rh 4.74 1.68 13.32", "Rh 0.95 1.68 13.32", "Rh -0.96 13.81 13.34", "Rh 2.85 13.82 13.34", "Rh -0.95 11.05 13.36", "Rh 2.85 11.09 13.37", "Rh -0.95 8.25 13.49", "Rh 2.85 8.39 13.68", "Rh 2.85 5.79 14.13", "Rh 6.65 5.70 14.48", "Rh 2.85 3.12 14.58", "Rh 6.65 3.08 14.61", "Rh 6.65 0.40 14.66", "Rh 2.85 0.40 14.66", "Rh 4.75 12.52 14.69", "Rh 0.95 12.53 14.69", "Rh 0.93 9.81 14.81", "Rh 4.77 9.81 14.81", "Rh 4.73 7.20 15.28", "Rh 0.96 7.20 15.29", "Rh 0.96 4.55 15.82", "Rh 4.74 4.55 15.82", "Rh 4.74 1.85 15.96", "Rh 0.96 1.85 15.96", "Rh -0.95 13.99 16.01", "Rh 2.85 13.99 16.01", "Rh 2.85 11.28 16.09", "Rh -0.95 11.29 16.10", "Rh -0.95 8.63 16.34", "Rh 2.85 8.64 16.42", "Rh 2.85 5.98 16.89", "Rh 6.65 5.98 17.01", "Rh 2.85 3.32 17.23", "Rh 6.65 3.31 17.24", "Rh 6.65 0.61 17.32", "Rh 2.85 0.62 17.33", "Rh 4.75 12.76 17.39", "Rh 0.95 12.76 17.39", "Rh 0.95 10.08 17.55", "Rh 4.75 10.08 17.55", "Rh 4.73 7.42 18.00", "Rh 0.97 7.42 18.01", "Rh 0.95 4.76 18.46", "Rh 4.76 4.76 18.46", "Rh 0.95 2.08 18.63", "Rh 4.75 2.08 18.63", "Rh 2.85 14.23 18.68", "Rh -0.95 14.23 18.69", "Rh -0.95 11.53 18.78", "Rh 2.85 11.53 18.78", "Rh -0.95 8.86 19.01", "Rh 2.85 8.86 19.12", "Rh 2.85 6.20 19.59", "Rh 6.65 6.21 19.67", "Rh 6.65 3.55 19.92", "Rh 2.85 3.56 19.92", "Rh 2.85 0.85 20.00", "Rh 6.65 0.85 20.00", "Rh 4.75 12.99 20.05", "Rh 0.96 13.00 20.05", "Rh 0.97 10.30 20.20", "Rh 4.74 10.30 20.20", "Rh 4.74 7.64 20.73", "Rh 0.97 7.64 20.73", "Rh 4.77 5.03 21.20", "Rh 0.93 5.03 21.20", "Rh 0.95 2.32 21.32", "Rh 4.75 2.31 21.32", "Rh 2.85 14.44 21.35", "Rh -0.95 14.45 21.35", "Rh -0.95 11.76 21.40", "Rh 2.85 11.72 21.43", "Rh -0.95 9.15 21.53", "Rh 2.85 9.05 21.88", "Rh 2.85 6.45 22.33", "Rh 6.65 6.59 22.52", "Rh 2.85 3.76 22.64", "Rh 6.65 3.79 22.65", "Rh 2.85 1.02 22.67", "Rh 6.66 1.03 22.67", "Rh 4.75 13.17 22.69", "Rh 0.96 13.16 22.69", "Rh 4.78 10.48 22.77", "Rh 0.92 10.48 22.77"]}, "notes_on_the_results": {"doubts": ["Few or none of the search's random starts led straight to this form, so a lower one may well exist.", "The grains are distorted even in their middles (an atom's neighbours lie up to 0.19 Å from their places), so the two boundaries interact. ", "Its other forms may differ from it only in their grains' thickness.", "In r²SCAN the cleaved cell is spin-polarised."]}, "run_times": ["search for the boundary's low forms, on the learned potential NEP89 (in LAMMPS) and the learned potential PET-MAD, 4 runs: 1,149 to 1,447 s each on 16 vCPUs (AMD EPYC).", "r²SCAN relaxation of the bulk, in our DFT code (1 atoms): 15 s on 16 vCPUs (AMD EPYC).", "r²SCAN relaxation of one form of the boundary, with single points of it and of the perfect crystal, in our DFT code, 2 runs (194 to 198 atoms): 383 to 390 s each on 32 vCPUs (AMD EPYC).", "r²SCAN relaxation of one form of the boundary, with single points of it and of the perfect crystal, in our DFT code, 3 runs (96 to 100 atoms): 421 to 634 s each on 16 vCPUs (AMD EPYC).", "r²SCAN single points of the bicrystal and the perfect crystal, in our DFT code, 2 runs (194 to 198 atoms): 1,287 to 1,307 s each on 32 vCPUs (AMD EPYC).", "search for the weakest cut, on the learned potential PET-MAD (194 atoms): 166 s on 16 vCPUs (AMD EPYC).", "r²SCAN relaxation and single point of the cleaved cell, in our DFT code, in which at least one calculation stopped for want of memory, 2 runs (194 atoms): 9,891 to 10,917 s each on 32 vCPUs (AMD EPYC).", "r²SCAN relaxation and single point of the cleaved cell, in our DFT code, 2 runs (194 atoms): 9,227 to 9,666 s each on 32 vCPUs (AMD EPYC).", "PBEsol relaxation of the bulk, in our DFT code (1 atoms): 12 s on 16 vCPUs (AMD EPYC).", "PBEsol single points of the bicrystal and the perfect crystal, in our DFT code (194 atoms): 462 s on 32 vCPUs (AMD EPYC).", "PBEsol single point of the cleaved cell, in our DFT code (194 atoms): 817 s on 32 vCPUs (AMD EPYC).", "RPBE relaxation of the bulk, in our DFT code (1 atoms): 13 s on 16 vCPUs (AMD EPYC).", "RPBE single points of the bicrystal and the perfect crystal, in our DFT code (194 atoms): 989 s on 32 vCPUs (AMD EPYC).", "RPBE single point of the cleaved cell, in our DFT code, in which at least one calculation stopped for want of memory (194 atoms): 1,313 s on 32 vCPUs (AMD EPYC).", "RPBE single point of the cleaved cell, in our DFT code (194 atoms): 69 s on one H100.", "r²SCAN single points of the bicrystal and the perfect crystal, in our DFT code (98 atoms): 1,497 s on 16 vCPUs (AMD EPYC).", "search for the perfect crystal's weakest flat cut, on the learned potential PET-MAD (58 atoms): 27 s on 8 vCPUs (Intel Xeon).", "r²SCAN relaxation and single point of the cleaved cell, in our DFT code (58 atoms): 4,387 s on 16 vCPUs (Intel Xeon 6975P-C)."]}